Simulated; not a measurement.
{"formula": "Co2P5O16", "space_group": "P2/c", "property": "band gap", "method": {"name": "HSE06, without phonons or spin–orbit coupling", "program": "dft", "known_error": "We have no test on such magnets, and in our tests on 44 magnetic insulators of 3d metals HSE06 missed the measured gap by 0.7 eV on average."}, "notes": ["The least direct gap is taken within one spin.", "If this gap lies between the filled and the empty d levels of Co, HSE06 may overstate it, since in pyrite it sets such levels over 1 eV farther apart than GW does (Zhang and Jiang, 2021, Front. Chem. 9, 747972).", "Coordinates of k are in the reciprocal axes of the conventional cell.", "The remaining notes are on the crystal's structure and ground state.", "r²SCAN+U can choose the wrong magnetic order, or give one to a crystal that really has none."], "caution": "The crystal's structure or ground state is in some doubt; see the notes after the results.", "values": {"band_gap_eV": 1.23, "gap_type": "indirect", "valence_top_at": "zone-boundary point k = (0.5, 0, 0)", "conduction_bottom_at": "zone-boundary point k = (0, 0.5, 0)", "least_direct_gap_eV": 1.26, "least_direct_gap_at": "zone-boundary point k = (0.5, 0, 0)", "sizes_of_the_largest_moments_within_atomic_spheres_μB": {"O": 0.27, "Co": 0.12}}, "structure": {"cell": {"a": 4.845, "b": 6.545, "c": 18.322, "beta": 91.15}, "sites": [["Co", "4g", 0.2388, 0.1794, 0.4072], ["P", "2e", 0, 0.247, 0.25], ["P", "4g", 0.2532, 0.1289, 0.5747], ["P", "4g", 0.2734, 0.4521, 0.1307], ["O", "4g", 0.0489, 0.0545, 0.9357], ["O", "4g", 0.0775, 0.3471, 0.0791], ["O", "4g", 0.1409, 0.1227, 0.3079], ["O", "4g", 0.2111, 0.4002, 0.2138], ["O", "4g", 0.2225, 0.3099, 0.6332], ["O", "4g", 0.3507, 0.2243, 0.5048], ["O", "4g", 0.4228, 0.4219, 0.3802], ["O", "4g", 0.4395, 0.0232, 0.1119]], "relaxed_in": "r²SCAN+U (U = 2.3 eV on Co)", "starting_structure": "a calculated one from the Materials Project"}, "ground_state": {"method": "r²SCAN+U", "program": "dft", "energy_above_hull_meV_per_atom": 58, "band_gap_eV": 0.31, "magnetic_order": "ferromagnetic", "kind_of_order_is_decided_in_this_method": false}, "notes_on_the_results": {"notes": ["Both edges belong to the minority spin.", "The remaining notes are on the crystal's structure and ground state.", "The magnetic order is undecided, since the lowest states are too close to rank with confidence.", "The gap depends on the order: in r²SCAN+U and on the same k-points, another state, with opposed spins and no net moment, has a gap that is 0.06 eV wider."]}, "run_times": {"this_property": ["HSE06 single point with band energies (46 atoms, 18 k-points, bands at 6 k-points, spin-polarised): 1.8 min on 32 vCPUs (AMD EPYC)."]}}